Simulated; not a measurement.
{"formula": "Ba2MgWO6", "space_group": "Fm-3m", "property": "lattice thermal conductivity", "of": {"temperature_K": 600}, "method": {"name": "the phonons' Boltzmann equation with three-phonon, four-phonon and isotope scattering, and wave-like tunnelling between branches, on forces from r²SCAN", "program": "The DFT code, phono3py 4.13 and FourPhonon 1.3, with our own scripts for the force constants", "known_error": "In our test of r²SCAN near 300 K on 44 crystals that are bonded in three dimensions, it lay typically 13% above single crystals' measured values and 50% above polycrystals', and one in ten was off by a factor of 2."}, "notes": ["The conductivity is a mean over directions, for the perfect lattice as it is at 0 K, whether or not that survives to this temperature.", "The force constants were fitted to the forces in 52 randomly displaced supercells, with Born charges found by perturbation theory with r²SCAN.", "The strongest bonds set the cubic forces' share, which says little of a loosely held atom.", "The carriers' medians are weighted by the heat that each mode carries, and that of the free path needn't be the product of the other two. These medians follow whichever modes still carry the heat, so more scattering can raise them.", "Branches are counted from the lowest at each wavevector.", "The phonons' mesh has 729 wavevectors, and a listed mode's share of the heat is that of all its equivalent wavevectors together. The modes nearest Γ also stand for the longer waves that the mesh misses, so their shares, and those of the lowest frequencies, depend on the mesh.", "Tunnelling between branches is in the conductivity, and is left out of the shares of the heat and of the medians.", "The grains' walls are taken to scatter every phonon.", "Wavevectors q are in the reciprocal axes of the conventional cell.", "The values leave out spin–orbit coupling.", "The remaining notes are on the crystal's structure and ground state.", "In a wide-gap oxide of Ti, V, Nb, Ta, Mo or W, the gap in r²SCAN is typically 0 to 15% below the measured edge of absorption, by our tests."], "structure": {"cell": {"a": 8.113}, "sites": [["Ba", "8c", 0.25, 0.25, 0.25], ["Mg", "4a", 0, 0, 0], ["W", "4b", 0.5, 0.5, 0.5], ["O", "24e", 0.262, 0, 0]], "relaxed_in": "r²SCAN", "starting_structure": "a measured one from the Crystallography Open Database"}, "values": {"conductivity_W_per_m_K": 3.7, "isotopically_pure_conductivity_W_per_m_K": 3.7, "conductivity_in_100_nm_grains_W_per_m_K": 3.0, "frequency_below_which_heat_is_carried_in_100_nm_grains_cm-1": {"50%": 83, "90%": 357}, "percent_of_heat_by_the_lowest_three_branches_in_100_nm_grains": 61, "lattice_thermal_diffusivity_mm2_per_s": 1.3, "isochoric_heat_capacity_MJ_per_m3_K": 2.91, "heat_carriers": {"median_free_path_nm": 16, "median_speed_km_per_s": 3.0, "median_lifetime_ps": 6.1, "percent_of_heat_capacity_that_carries_half_the_heat": 0.94}, "frequency_below_which_heat_is_carried_cm-1": {"50%": 73, "90%": 327}, "percent_of_heat_by_frequency_cm-1": {"0 to 50": 32, "50 to 100": 35, "100 to 150": 9, "150 to 200": 6, "200 to 250": 4, "250 to 300": 2, "300 to 350": 3, "350 to 400": 3, "400 to 450": 3, "over 450": 3}, "percent_of_heat_by_branch": {"1": 20, "2": 20, "3": 29, "4": 1, "5": 2, "6": 3, "7 to 30": 25}, "modes_that_carry_the_most_heat": [{"branch": 3, "at": "q = (1/9, 1/9, 1/9)", "equivalent_wavevectors": 8, "frequency_cm-1": 48, "speed_km_per_s": 5.8, "lifetime_ps": 12, "percent_of_heat": 7.8}, {"branch": 3, "at": "q = (1/3, 1/9, 1/9)", "equivalent_wavevectors": 24, "frequency_cm-1": 83, "speed_km_per_s": 4.7, "lifetime_ps": 7.4, "percent_of_heat": 6.6}, {"branch": 3, "at": "q = (2/9, 2/9, 0)", "equivalent_wavevectors": 12, "frequency_cm-1": 73, "speed_km_per_s": 5.0, "lifetime_ps": 9.3, "percent_of_heat": 5.2}, {"branch": 1, "at": "q = (2/9, 0, 0)", "equivalent_wavevectors": 6, "frequency_cm-1": 33, "speed_km_per_s": 3.4, "lifetime_ps": 30, "percent_of_heat": 4.6}, {"branch": 2, "at": "q = (2/9, 0, 0)", "equivalent_wavevectors": 6, "frequency_cm-1": 33, "speed_km_per_s": 3.4, "lifetime_ps": 30, "percent_of_heat": 4.6}, {"branch": 3, "at": "q = (2/9, 0, 0)", "equivalent_wavevectors": 6, "frequency_cm-1": 49, "speed_km_per_s": 5.2, "lifetime_ps": 9.6, "percent_of_heat": 3.5}, {"branch": 2, "at": "q = (1/3, 1/9, 1/9)", "equivalent_wavevectors": 24, "frequency_cm-1": 51, "speed_km_per_s": 2.9, "lifetime_ps": 8.1, "percent_of_heat": 2.8}, {"branch": 1, "at": "q = (1/3, 1/9, 1/9)", "equivalent_wavevectors": 24, "frequency_cm-1": 48, "speed_km_per_s": 3.0, "lifetime_ps": 6.8, "percent_of_heat": 2.4}], "heat_capacity_weighted_anharmonic_linewidth_percent_of_frequency": 3.7, "cubic_forces_at_classical_thermal_displacements_percent_of_harmonic": 21, "four_phonon_percent_of_heat_carrying_phonons_scattering": 12, "tunnelling_percent_of_conductivity": 12}, "ground_state": {"method": "r²SCAN", "program": "dft", "energy_above_hull_meV_per_atom": 0, "magnetic_order": "none"}, "notes_on_the_results": {"notes": ["The conductivity would be 13% higher without four-phonon scattering, and 1% lower in the relaxation-time approximation.", "Our own correction for the longest sound waves, which phono3py's mesh samples poorly, gives 12% of the conductivity.", "Tunnelling isn't calculated again for the mean values without four-phonon scattering, with one isotope of each element and in grains, but is held at 0.44 W/(m K).", "By the fitted force constants, the lowest optical mode at Γ is 123 cm⁻¹, with 100% of its kinetic energy on Ba; and the lowest mode of the waves that double the cell, at L, is 80 cm⁻¹, moving the atoms mostly across the wavevector, with 61% of its kinetic energy on Ba and 31% on W.", "A separate calculation of its harmonic spectrum, by frozen waves, found no imaginary mode at its own wavevectors."]}, "run_times": {"this_property": ["Drawing of randomly displaced supercells: 1 s on 4 vCPUs (AMD EPYC).", "r²SCAN single point, 40 runs: from 10 s (30 atoms, 12 k-points) to 32 s (50 atoms, 2×2×2 k-mesh) on 4 vCPUs (AMD EPYC), summing to 13 min.", "r²SCAN single point, 16 runs (50 atoms): from 9 s (12 k-points) to 11 s (9 k-points) on 16 vCPUs (AMD EPYC), summing to 2.5 min.", "r²SCAN DFPT permittivity and Born charges with their ground state (10 atoms, 4×4×4 k-mesh, further k-points of its own for the field's response): 10 s on 4 vCPUs (AMD EPYC).", "phono3py and FourPhonon, phonon Boltzmann transport with three-phonon scattering and randomly sampled four-phonon processes, after a fit of force constants to given forces (10 atoms, 729 three-phonon q-points): 48 s on 16 vCPUs (Intel Xeon).", "Together these used 1.8 vCPU-hours."]}}